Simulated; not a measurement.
{"formula": "ZrWO4", "space_group": "I4_1/amd", "property": "band gap and magnetic moments under pressure", "method": {"name": "r²SCAN+U (U = 3 eV on W), from cells of slightly less and more volume with the shape and atoms relaxed, at 0 K", "program": "dft", "known_error": "In our tests of r²SCAN on nine mostly stiff crystals without moments, the gap's dE/d ln V was on average 1.0 eV from the measured one and its dE/dP 7 meV per GPa, though a soft crystal's error per GPa can be many times that, and those tests say nothing of a magnet's slopes."}, "notes": ["The slopes leave out spin–orbit coupling, which can change them.", "The remaining notes are on the crystal's structure and ground state.", "The gap in r²SCAN+U may be too narrow, but a U on Mo or W can also open a gap in a crystal that is really a metal.", "The magnetic orders were compared without spin–orbit coupling, which is strong on W, and can change which is lowest.", "r²SCAN+U can choose the wrong magnetic order, or give one to a crystal that really has none."], "structure": {"origin_choice": 2, "cell": {"a": 5.026, "c": 10.055}, "sites": [["Zr", "4a", 0, 0.75, 0.125], ["W", "4b", 0, 0.25, 0.375], ["O", "16f", 0.2561, 0, 0]], "relaxed_in": "r²SCAN+U (U = 3 eV on W)", "starting_structure": "a calculated one from the Alexandria database"}, "values": {"gap_slope_with_pressure_meV_per_GPa": -5.7, "gap_slope_with_log_volume_eV": 1.58, "least_direct_gap_slope_with_log_volume_eV": 1.5, "log_moment_slope_with_log_volume": 0.19, "hydrostatic_bulk_modulus_GPa": 279}, "ground_state": {"method": "r²SCAN+U", "program": "dft", "energy_above_hull_meV_per_atom": 42, "band_gap_eV": 2.74, "band_gap_with_spin_orbit_eV": 2.74, "magnetic_order": "ferromagnetic"}, "notes_on_the_results": {"notes": ["With 2% less and more volume (steps of 0.02 in ln V), and the shape and atoms relaxed, in the same magnetic order, the pressure changes by +5.82 and −5.34 GPa, which is a bulk modulus of 279 GPa. Each 1% of volume changes a by 0.33% and c by 0.33%.", "The r²SCAN+U gap changes by −33 meV when squeezed and by +31 meV when stretched, so dE/d ln V is 1.58 eV and dE/dP is −5.7 meV per GPa.", "The least direct gap changes by −31 meV when squeezed and by +29 meV when stretched, so its dE/d ln V is 1.50 eV and its dE/dP is −5.4 meV per GPa.", "The integral of the spin density's size, which is 0.35 μB per atom, changes by −0.37% when squeezed and by +0.40% when stretched, so d ln m/d ln V is 0.19. The net moment doesn't change."]}, "run_times": {"this_property": ["r²SCAN+U relaxation in a fixed cell, 5 runs (12 atoms, 288 k-points, spin-polarised): from 8 s (1 step) to 14 s (2 steps) on 16 vCPUs (AMD EPYC), summing to 53 s.", "r²SCAN+U single point with band energies, 3 runs (12 atoms, 288 k-points, bands at 24 k-points, spin-polarised): 19 to 20 s each on 4 vCPUs (AMD EPYC), summing to 58 s.", "Together these used 18 vCPU-minutes."]}}